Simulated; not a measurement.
{"formula": "Ca2Ni3Ge", "space_group": "R-3m", "property": "optical response and colour of a metal", "method": {"name": "r²SCAN", "program": "dft", "known_error": "In our tests on 21 metals, its reflectance near 633 nm missed the measured one by 4 percentage points in the median, but by 19 to 28 in copper, TiN and AuAl₂, and in an earlier test by 38 in VN."}, "notes": ["The spectrum is that of independent particles, without local fields or spin–orbit coupling. The free electrons' damping isn't calculated, but taken as 0.1 eV. The transitions between bands are smeared by 0.1 eV, and their lifetimes, which would smooth peaks and dips, are left out.", "A reflectance is a flat surface's at normal incidence, and the colour is that of its mirror reflection in daylight. They and ε are means over polarisations. The film is free-standing and has that mean ε, and the sunlight is AM1.5G. The sphere is far smaller than the wavelength, and a value for a range is a mean over photon energy. The dip is the lowest clear local minimum from 390 to 750 nm, and its place is only rough.", "The lowest plasmon is taken as the first energy at which ε₁ rises through zero with an ε₂ under 2, or under 5 if that zero is sharp. The strongest peak of energy loss can lie far higher. Over 8 eV ε₁ often grazes zero, so the plasmon can be many eV wide, and another zero could have counted. Its energy hasn't been tested against measurement."], "values": {"unscreened_plasma_energy_of_free_electrons_eV": 4.28, "least_unscreened_plasma_energy_over_polarisations_eV": 3.48, "polarisation_of_plasmon_and_onset": "along c", "lowest_plasmon_eV": 12.27, "interband_onset_eV": null, "reflectance_percent": {"450 nm": 43, "550 nm": 54, "633 nm": 63, "650 nm": 65}, "permittivity_at_633_nm": {"ε1": -7.7, "ε2": 9.9}, "dip_in_reflectance": {"wavelength_nm": 400, "reflectance_percent": 34}, "interband_ε2": {"0.5 eV": 88, "0.75 eV": 72, "1 eV": 32, "1.25 eV": 27, "1.5 eV": 19, "2 eV": 9.5, "3 eV": 6.7, "5 eV": 6.2}, "plasmonic_quality_−ε1/ε2_at_633_nm": 0.78, "colour_CIELAB": {"L*": 79, "a*": 2, "b*": 12, "C*": 12}, "sunlight_absorbed_by_an_opaque_piece_percent": 36, "daylight_through_a_10_nm_film_percent": 41, "width_of_hyperbolic_range_eV": 0.0, "absorption_of_a_small_sphere_in_water_um2_per_um3": {"400 to 700 nm": 28, "700 to 1350 nm": 4.6}, "mean_interband_ε2_from_800_to_2500_nm": 46}, "structure": {"cell": {"a": 5.253, "c": 11.987}, "sites": [["Ca", "6c", 0, 0, 0.3748], ["Ni", "9d", 0.5, 0, 0.5], ["Ge", "3a", 0, 0, 0]], "relaxed_in": "r²SCAN", "starting_structure": "a calculated one from the Alexandria database"}, "ground_state": {"method": "r²SCAN", "program": "dft", "energy_above_hull_meV_per_atom": 64, "magnetic_order": "none"}, "notes_on_the_results": {"notes": ["The free electrons' plasma energy is 4.28 eV (3.5 across c and 5.5 along c). The plasmon is given for light polarised along c, where the crystal conducts best. That polarisation's ε₁ first rises through zero at 3.08 eV, but with an ε₂ of 7.0 that is too damped to count as a plasmon. The lowest zero that is sharp, or has little loss, is the plasmon at 12.27 eV.", "Up to 8 eV, the mean ε₂ of the transitions between bands has local peaks of 94 at 0.6 eV and 8.9 at 3.4 eV. For light polarised along c, the ε₂ of the transitions between bands is already over 1 at 0.3 eV, the lowest energy that is looked at, so no onset is given. A clear window, in which it stays under 1 just above the plasmon, is looked for only where the plasmon lies under 5 eV.", "At 633 nm, by axis, ε is −6.7 + 11i across c and −9.8 + 8.2i along c. Depending on the polarisation, it reflects 60% across c and 70% along c, a contrast of 10 points.", "Between 0.5 and 5 eV, a small sphere of it in water absorbs with its most prominent peak at 2.92 eV, where its cross-section for each volume is 39 μm² per μm³ and ε is −1.9 + 6.7i for the polarisation that absorbs most. By 5 eV that cross-section has risen further, to 81. The sphere's plasmon needs ε₁ near −3.5 and a small ε₂.", "From 7.02 eV to 7.46 eV, ε₁ is negative for one polarisation and positive for another, and that is the widest of several such stretches. But to count as hyperbolic it has to be larger in size than ε₂ in both, and no such range is 0.05 eV wide. Within that stretch it comes nearest at 7.16 eV, where ε is 0.45 + 3.7i across c and −0.58 + 3.0i along c."]}, "run_times": {"this_property": ["r²SCAN single point with independent-particle optics (6 atoms, 676 k-points, 338-point k-mesh for the optics, 100 bands, k·p interpolation between the k-points): 74 s on 4 vCPUs (Intel Xeon)."]}}